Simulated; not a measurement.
{"formula": "CaLa2H8", "space_group": "Immm", "property": "orbital make-up of the electronic states", "method": {"name": "r²SCAN, with Löwdin's projections of the states", "program": "our DFT code", "known_error": "In our tests on 61 crystals, our DFT code and VASP agreed within 0.05 eV on a centre and 1 point on a share nine times in ten, but another choice of orbitals often changes a share by 10 to 60% of itself, and typically moves a centre by 0.1 eV, or by 0.3 for an early metal's d and 0.7 for a metal's p."}, "notes": ["Our DFT code projects the states on free atoms' orbitals, made orthogonal by Löwdin's method, and our own script averages over energy, so counts and shares are approximate.", "A shell's centre is the mean energy of the middle 80% of its filled states, over all its element's atoms, and its marks are the means around their 10% and 90% points. Its count includes its share of the bonds, so a formally empty shell has one too.", "Energies are from the valence-band top, and states are counted down to −12 eV, or −17 for La 5d. A shell may have gaps between its marks, so its centre is a mean and needn't be a level. Weight in a distant band can pull a mark far out, and the centre too.", "The shares of the highest filled and the lowest empty state are means over any states that are degenerate with them. Those within 0.3 eV can differ, since a flatter band nearby can outweigh that state.", "The rest of the states lies in shells that aren't named, such as most elements' outer s, or in no orbital, as between the atoms. Most metals' empty p shells aren't projected on, so their neighbours' counts and shares take in part of that weight.", "The empty d shell of Ca is projected on for the shares, and not for the counts.", "The d shells of Ca and La are wide enough to take in part of the neighbours' states, so their weight in the filled states can be too high.", "The f shell of La is empty in the free atom, so its count is mixed in from other states, and its weight in the filled states depends much on the projection.", "r²SCAN puts the empty f levels of La too low, so their share of the lowest empty states can be too high.", "The remaining notes are on the crystal's structure and ground state.", "The gap in r²SCAN is typically 20 to 30% too narrow, by our tests."], "structure": {"cell": {"a": 4.007, "b": 5.33, "c": 11.939}, "sites": [["Ca", "2a", 0, 0, 0], ["La", "4i", 0, 0, 0.324], ["H", "4h", 0, 0.2335, 0.5], ["H", "4j", 0.5, 0, 0.1905], ["H", "8l", 0, 0.2639, 0.1486]], "relaxed_in": "r²SCAN", "starting_structure": "a calculated one from the Alexandria database"}, "values": {"filled_shells": {"La 5d": {"electrons_per_atom": 2.0, "centre_eV": -2.85, "lower_mark_eV": -4.0, "upper_mark_eV": -1.5}, "La 4f": {"electrons_per_atom": 0.2, "centre_eV": -1.73, "lower_mark_eV": -3.0, "upper_mark_eV": -0.6}, "H 1s": {"electrons_per_atom": 1.2, "centre_eV": -2.68, "lower_mark_eV": -4.2, "upper_mark_eV": -1.3}}, "shares_within_0.3_eV_of_the_valence_band_top_percent": {"H 1s": 72, "La 4f": 12, "La 5d": 12, "Ca 3d": 2, "the rest": 2}, "shares_within_0.3_eV_of_the_conduction_band_bottom_percent": {"La 5d": 49, "Ca 3d": 25, "La 4f": 16, "H 1s": 5, "the rest": 5}, "shares_of_the_highest_filled_state_percent": {"H 1s": 78, "La 4f": 15, "La 5d": 5, "the rest": 2}, "shares_of_the_lowest_empty_state_percent": {"La 5d": 50, "Ca 3d": 26, "La 4f": 13, "H 1s": 6, "the rest": 5}}, "ground_state": {"method": "r²SCAN", "program": "our DFT code", "energy_above_hull_meV_per_atom": 6, "magnetic_order": "none"}, "run_times": {"this_property": ["Our DFT code, r²SCAN single point with density of states, 2 runs (11 atoms, 7×7×7 k-mesh, 15×15×15 k-mesh for the density of states): 10 to 16 s each on 16 vCPUs (AMD EPYC).", "Of these, the runs added for the analysis of the shells (methods run: r²SCAN) used 2.7 vCPU-minutes.", "Of these, the runs added for the analysis of the band edges (methods run: r²SCAN) used 4.3 vCPU-minutes.", "A calculation may also rest on runs that weren't added for it."]}}